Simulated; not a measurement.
{"material": "amorphous Si₅₀Ba₃₉La₁₁ oxide", "family": "silicate glasses and oxynitrides", "design": {"base": "Si", "second": "Ba", "second_percent": 39, "third": "La", "third_percent": 11, "fourth": null, "fourth_percent": 0, "nitrogen": 0}, "nominal_atomic_percent": {"Ba": 15.26, "La": 4.31, "O": 60.86, "Si": 19.57}, "method": "One cell of this glass, which learned potentials quenched from the melt and DFT then relaxed. One cell's values scatter about the glass's. Springs kept the hot anions from pairing. So fast a quench leaves more disorder than a real glass has, and the composition may really crystallise or unmix. VASP then calculated the cells in r²SCAN+rVV10 at one k-point, without spin. A cell counts as relaxed if no force is over 0.15 eV/Å. A learned potential proposes how the ions follow a strain or a field, and directions in which it slides are pinned. That can leave one cell's modulus a fifth too high. The moduli are Voigt's averages, an upper bound. Neighbours are counted within 1.32 times the cation's usual distance to its three nearest anions, and their means are over the cations. The mean bond length averages each kind of bond's median. The formation energy is from the elements' crystals and molecules, whose runs had their own cutoff and k-meshes, with no correction. The electrons' responses are plain r²SCAN's. The spectrum is of independent electrons on a finer mesh, with the empty bands raised by HSE06's shift. Tauc's line is fitted where α is 30,000 to 200,000 per cm, and no gap is given where it ends well below the cells' lowest transitions. The index is at 633 nm, from ε∞ in a finite field, with that spectrum's dispersion.", "check_against_measurements": {"summary": "Against measurements on dense films and bulk glasses of oxides and oxynitrides, this method's mean error, and its root-mean-square error in a change, were: density 1% low and 5% (45 cases); Young's modulus 18% low and 21% (29 cases); index 1% high and 3% (34 cases); dielectric constant κ 3% low and 37% (76 cases); Tauc gap 13% low and 23% (31 cases, and 1 with no value). Over amorphous materials of all sorts, they were 1% high and 2% for 50 bond lengths, and 1% high and 13% for 53 coordination numbers. No formation energy or thermal conductivity was compared.", "properties": {"density": {"bar": "met", "least_change_taken_as_resolved": "12%"}, "Young's modulus": {"bar": "missed, with an error in a change of 21% (23% among films), against a bar of 11% and 64% for predicting no change", "least_change_taken_as_resolved": "26%"}, "refractive index": {"bar": "missed, with an error in a change of 4.1% among films, against a bar of 3.5% and 19% for predicting no change", "least_change_taken_as_resolved": "7%"}, "dielectric constant κ": {"bar": "missed, with an error in a change of 37% (45% among films), against a bar of 15% and 90% for predicting no change", "least_change_taken_as_resolved": "45%"}, "Tauc gap": {"bar": "missed, with an error in a change of 23%, against a bar of 9% and 39% for predicting no change", "least_change_taken_as_resolved": "26%"}, "mean bond length": {"bar": "missed, with an error in a change of 2.7% among films, against a bar of 2% and 22% for predicting no change", "least_change_taken_as_resolved": "4%"}, "mean coordination number": {"bar": "missed, with an error in a change of 13% (15% among films), against a bar of 10% and 69% for predicting no change", "least_change_taken_as_resolved": "17%"}}}, "atoms_in_the_cell": {"Ba": 15, "La": 4, "O": 59, "Si": 19}, "density_g_per_cm3": 4.312, "youngs_modulus_gpa": 46.971, "mean_coordination": 5.842, "mean_bond_length_angstrom": 2.369, "formation_energy_ev_per_atom": -3.248, "static_dielectric_constant": 11.615, "refractive_index": 1.706, "tauc_gap_ev": 5.87, "bulk_modulus_gpa": 47.956, "shear_modulus_gpa": 17.569, "electronic_dielectric_constant": 2.859, "hse06_gap_between_levels_at_gamma_ev": 5.356, "failures": [], "structure_from_the_learned_potential": {"cubic_cell_side_angstrom": 11.711, "positions_angstrom": {"Ba": [[2.511, 5.498, 8.586], [5.606, 9.89, 11.199], [5.942, 6.565, 8.885], [2.066, 0.478, 8.607], [1.746, 7.946, 5.842], [9.12, 8.128, 5.691], [5.026, 2.468, 11.302], [11.634, 6.534, 2.596], [1.143, 3.279, 0.088], [0.801, 8.592, 11.109], [4.629, 3.314, 5.856], [9.155, 5.105, 11.027], [9.989, 0.474, 10.608], [11.419, 10.969, 2.475], [4.26, 5.227, 2.608]], "La": [[3.221, 9.09, 2.814], [9.137, 4.365, 6.959], [6.071, 10.334, 6.604], [10.063, 0.071, 6.869]], "O": [[7.43, 2.822, 3.858], [8.33, 0.371, 8.46], [1.438, 6.074, 10.994], [11.476, 10.771, 8.779], [6.149, 1.851, 8.816], [2.271, 10.419, 0.984], [6.952, 3.926, 7.294], [3.477, 10.137, 5.494], [5.447, 8.546, 1.93], [11.511, 1.672, 7.812], [3.923, 7.046, 10.561], [7.953, 8.806, 8.009], [7.892, 8.898, 1.186], [9.101, 2.179, 5.833], [4.835, 0.632, 5.908], [5.889, 10.948, 8.784], [10.005, 2.812, 3.427], [6.136, 8.206, 5.792], [2.382, 4.722, 6.084], [3.002, 1.334, 1.212], [5.888, 5.79, 4.807], [10.48, 8.329, 9.017], [7.073, 0.371, 10.838], [0.015, 4.318, 7.267], [4.681, 3.978, 8.582], [6.976, 10.153, 3.338], [3.741, 11.702, 10.823], [1.35, 1.359, 3.205], [10.823, 4.302, 1.35], [3.608, 0.147, 3.518], [3.49, 2.874, 3.429], [10.13, 9.868, 0.088], [8.144, 10.741, 5.624], [8.782, 6.365, 8.517], [10.668, 1.679, 1.071], [1.29, 8.582, 8.44], [0.103, 5.701, 5.065], [10.347, 3.55, 9.283], [3.901, 7.373, 4.372], [0.611, 3.007, 5.108], [1.123, 8.711, 3.377], [6.914, 4.177, 9.963], [8.364, 8.088, 10.542], [11.421, 0.441, 4.967], [4.334, 6.673, 6.912], [9.547, 9.739, 3.64], [2.74, 7.085, 1.329], [7.49, 7.519, 3.439], [1.182, 0.589, 11.116], [10.084, 7.307, 0.667], [3.489, 4.73, 0.217], [2.247, 0.935, 5.66], [8.452, 3.171, 1.365], [5.804, 3.175, 1.767], [8.696, 0.565, 3.601], [7.235, 5.125, 2.653], [1.384, 3.16, 9.249], [11.15, 9.352, 6.62], [8.531, 5.649, 5.016]], "Si": [[6.923, 8.738, 2.488], [8.364, 10.734, 4.011], [0.904, 1.464, 4.8], [2.951, 6.255, 11.624], [5.013, 7.087, 5.513], [9.195, 8.572, 0.24], [8.833, 2.059, 4.268], [11.57, 9.27, 8.174], [2.955, 1.515, 2.842], [11.685, 3.131, 8.469], [7.331, 5.993, 4.024], [10.063, 2.956, 1.801], [2.511, 0.075, 0.152], [6.914, 0.438, 9.236], [8.89, 7.939, 8.964], [3.554, 11.706, 5.182], [6.227, 3.487, 8.676], [0.836, 4.469, 5.789], [7.205, 3.494, 2.378]]}}, "structure_relaxed_by_dft": {"cubic_cell_side_angstrom": 11.638, "positions_angstrom": {"Ba": [[2.607, 5.369, 8.59], [5.276, 9.787, 11.161], [6.025, 6.533, 8.892], [1.979, 0.247, 8.537], [1.773, 7.931, 5.934], [9.231, 8.054, 5.529], [4.837, 2.525, 11.084], [11.602, 6.488, 2.64], [1.068, 3.211, 0.045], [0.778, 8.671, 11.105], [4.662, 3.324, 5.836], [9.227, 5.098, 10.965], [9.752, 0.547, 10.598], [11.36, 10.979, 2.428], [4.257, 5.267, 2.507]], "La": [[3.212, 9.062, 2.904], [9.196, 4.346, 6.696], [6.122, 10.287, 6.57], [9.908, 0.056, 6.835]], "O": [[7.273, 2.762, 3.744], [8.085, 0.221, 8.313], [1.383, 6.168, 10.816], [11.119, 10.752, 8.798], [6.064, 1.825, 8.721], [2.542, 10.3, 0.954], [7.034, 3.881, 7.214], [3.444, 10.093, 5.463], [5.333, 8.356, 1.921], [11.287, 1.69, 7.81], [3.916, 7.11, 10.562], [8.147, 8.758, 7.867], [7.72, 8.739, 1.025], [8.88, 2.085, 5.768], [4.843, 0.651, 5.867], [5.675, 10.804, 8.739], [9.875, 2.838, 3.467], [6.138, 8.147, 5.765], [2.279, 4.881, 6.032], [2.924, 1.354, 1.211], [5.862, 5.736, 4.752], [10.62, 8.13, 8.921], [6.914, 0.325, 10.769], [0.06, 4.297, 7.461], [4.808, 4.051, 8.564], [6.891, 10.083, 3.17], [3.621, 0.133, 10.658], [1.326, 1.497, 3.238], [10.794, 4.297, 1.421], [3.553, 0.196, 3.506], [3.523, 2.93, 3.41], [10.0, 9.828, 0.066], [8.135, 10.6, 5.454], [8.851, 6.248, 8.329], [10.633, 1.661, 1.159], [1.422, 8.992, 8.464], [11.425, 5.649, 5.289], [10.728, 3.391, 9.769], [3.86, 7.307, 4.417], [0.533, 3.028, 5.236], [1.11, 8.676, 3.462], [7.058, 4.078, 9.899], [8.457, 7.898, 10.394], [11.324, 0.454, 4.942], [4.392, 6.581, 6.933], [9.474, 9.638, 3.419], [2.595, 7.048, 1.352], [7.45, 7.472, 3.375], [1.034, 0.362, 11.186], [10.05, 7.29, 0.755], [3.371, 4.749, 0.138], [2.23, 0.971, 5.663], [8.42, 3.138, 1.322], [5.727, 3.179, 1.594], [8.613, 0.544, 3.453], [7.157, 5.084, 2.558], [1.646, 2.898, 9.1], [11.145, 9.354, 6.589], [8.507, 5.591, 4.872]], "Si": [[6.831, 8.63, 2.386], [8.299, 10.628, 3.837], [0.864, 1.506, 4.831], [2.857, 6.298, 11.535], [5.015, 7.02, 5.516], [9.127, 8.491, 0.211], [8.672, 2.01, 4.192], [11.505, 9.319, 8.163], [2.927, 1.584, 2.839], [0.114, 3.023, 8.573], [7.279, 5.945, 3.927], [10.009, 2.955, 1.841], [2.486, 0.075, 0.165], [6.724, 0.364, 9.175], [9.007, 7.806, 8.819], [3.539, 0.032, 5.169], [6.327, 3.451, 8.607], [0.74, 4.501, 5.909], [7.112, 3.451, 2.256]]}}, "run_times": ["melt and quench on the learned potential PET-MAD-S 1.6 (with VASP's single points, to correct its pressure), 6 runs (97 to 102 atoms): 2,883 to 3,475 s each on 4 vCPUs (Intel Xeon).", "r²SCAN+rVV10 relaxation in VASP, 6 runs (97 to 102 atoms): 587 to 2,391 s each on 16 vCPUs (AMD EPYC, Intel Xeon).", "r²SCAN response to a field in VASP, 4 runs (97 to 100 atoms): 1,187 to 1,472 s each on 16 vCPUs (AMD EPYC, Intel Xeon).", "r²SCAN+rVV10 force constants in VASP, 4 runs (97 to 100 atoms): 549 to 1,404 s each on 16 vCPUs (AMD EPYC, Intel Xeon).", "r²SCAN+rVV10 elastic constants in VASP, 5 runs (97 to 102 atoms): 1,014 to 1,739 s each on 16 vCPUs (AMD EPYC, Intel Xeon).", "HSE06 levels in VASP, 4 runs (97 to 100 atoms): 172 to 340 s each on 16 vCPUs (AMD EPYC, Intel Xeon).", "r²SCAN optical spectrum in VASP, 4 runs (97 to 100 atoms): 621 to 1,040 s each on 16 vCPUs (AMD EPYC).", "r²SCAN+rVV10 elastic constants in VASP, with no result: 1,063 s on 16 vCPUs (AMD EPYC)."]}